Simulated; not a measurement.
{"material": "amorphous C₆₀H₄₀ at 2.391 g/cm³", "family": "covalent amorphous films", "design": {"base": "C", "second": "H", "second_percent": 40, "third": null, "third_percent": 0, "fourth": null, "fourth_percent": 0, "packing": 95}, "nominal_atomic_percent": {"C": 60.0, "H": 40.0}, "method": "One cell of this glass, which learned potentials quenched from the melt and DFT then relaxed. One cell's values scatter about the glass's. Springs hindered gas molecules from forming while it was hot, and where there is Si they also hinder any O from bonding to C or H. The density is an input. So fast a quench leaves far more dangling bonds than a real film has, and the composition may really crystallise or unmix. VASP then calculated the cells in r²SCAN+rVV10 at one k-point, without spin. A cell counts as relaxed if no force is over 0.15 eV/Å. A learned potential proposes how the ions follow a strain or a field, and directions in which it slides are pinned. That can leave one cell's modulus a fifth too high. The moduli are Voigt's averages, an upper bound. Neighbours are counted within 0.4 Å of the sum of their covalent radii but not across four-membered rings, and their means are over the atoms other than hydrogen. The mean bond length averages each kind of bond's median, and leaves out bonds to hydrogen. The formation energy is from the elements' crystals and molecules, whose runs had their own cutoff and k-meshes, with no correction. The electrons' responses are plain r²SCAN's. The spectrum is of independent electrons on a finer mesh, with the empty bands raised by HSE06's shift. The index is at 633 nm, from ε∞ in a finite field, with that spectrum's dispersion. A defect's absorption can pull a cell's index below √ε∞.", "check_against_measurements": {"summary": "Against measurements on deposited films, at their measured densities, this method's mean error, and its root-mean-square error in a change, were: Young's modulus 15% high and 31% (9 cases, and 4 with no value); index 31% high and 76% (10 cases, and 7 with no value); dielectric constant κ 4% low and 23% (13 cases, and 1 with no value). Over amorphous materials of all sorts, they were 1% high and 2% for 50 bond lengths, and 1% high and 13% for 53 coordination numbers. The index did no better than predicting no change. No formation energy or thermal conductivity was compared.", "properties": {"Young's modulus": {"bar": "missed, with an error in a change of 31%, against a bar of 22% and 143% for predicting no change", "least_change_taken_as_resolved": "37%"}, "dielectric constant κ": {"bar": "missed, with an error in a change of 23%, against a bar of 15% and 40% for predicting no change", "least_change_taken_as_resolved": "27%"}, "mean bond length": {"bar": "missed, with an error in a change of 2.7% among films, against a bar of 2% and 22% for predicting no change", "least_change_taken_as_resolved": "4%"}, "mean coordination number": {"bar": "missed, with an error in a change of 13% (15% among films), against a bar of 10% and 69% for predicting no change", "least_change_taken_as_resolved": "17%"}}, "failed": {"refractive index": "an error in a change of 76%, against a bar of 3.5% and 18% for predicting no change"}}, "atoms_in_the_cell": {"C": 84, "H": 56}, "density_g_per_cm3": 2.391, "youngs_modulus_gpa": 334.916, "mean_coordination": 3.667, "mean_bond_length_angstrom": 1.494, "formation_energy_ev_per_atom": 0.248, "pressure_gpa": 25.117, "bulk_modulus_gpa": 228.913, "shear_modulus_gpa": 133.31, "electronic_dielectric_constant": 5.332, "hse06_gap_between_levels_at_gamma_ev": 2.25, "failures": [], "structure_from_the_learned_potential": {"cubic_cell_side_angstrom": 9.045, "positions_angstrom": {"C": [[6.624, 5.677, 7.945], [5.322, 8.252, 1.112], [5.346, 2.669, 6.098], [2.0, 4.351, 1.302], [3.835, 7.688, 4.024], [6.558, 5.405, 5.551], [3.019, 8.85, 2.059], [1.268, 7.466, 2.911], [8.787, 3.12, 8.322], [7.576, 1.405, 5.224], [8.265, 4.689, 0.889], [8.13, 3.254, 0.573], [5.269, 4.435, 3.648], [3.285, 5.751, 7.315], [1.798, 6.103, 7.275], [7.002, 5.288, 1.3], [0.361, 8.281, 4.955], [6.062, 5.376, 0.187], [2.815, 1.168, 8.203], [3.646, 5.822, 8.839], [6.11, 8.522, 5.468], [7.837, 5.987, 5.354], [6.344, 8.473, 0.276], [8.834, 8.912, 7.297], [4.459, 3.937, 1.402], [0.84, 0.083, 0.247], [3.919, 0.607, 8.806], [0.267, 4.989, 3.422], [7.322, 0.119, 5.969], [5.04, 0.79, 7.92], [1.475, 1.372, 8.765], [3.07, 5.529, 4.587], [7.683, 6.586, 7.769], [4.087, 6.762, 6.449], [1.74, 3.132, 3.716], [4.102, 8.985, 1.031], [3.029, 5.186, 3.146], [5.615, 0.354, 4.395], [8.107, 6.822, 6.454], [8.535, 8.165, 6.078], [4.147, 0.522, 2.549], [4.909, 8.594, 3.385], [6.088, 5.053, 6.81], [8.521, 0.945, 2.195], [8.473, 3.795, 3.561], [0.033, 1.713, 5.125], [7.434, 0.464, 7.412], [3.245, 1.762, 6.994], [5.778, 7.8, 2.413], [0.677, 2.304, 7.859], [8.593, 0.387, 0.871], [4.614, 1.641, 6.862], [6.835, 1.107, 3.926], [0.882, 2.416, 6.386], [6.242, 0.157, 8.17], [5.521, 5.604, 4.506], [1.7, 7.525, 7.719], [0.878, 0.569, 4.632], [3.119, 4.301, 5.375], [2.644, 3.16, 4.908], [5.516, 2.831, 1.315], [4.216, 6.427, 4.909], [4.248, 4.385, 2.816], [3.576, 4.398, 6.758], [7.26, 8.063, 2.375], [0.457, 8.122, 8.293], [0.457, 3.709, 5.775], [2.26, 0.799, 5.159], [2.516, 5.758, 0.869], [0.353, 3.038, 4.428], [5.044, 3.983, 6.916], [3.117, 3.38, 1.021], [8.442, 7.252, 8.917], [2.786, 7.562, 2.806], [6.829, 2.574, 5.866], [1.712, 4.454, 2.869], [2.318, 2.093, 5.902], [7.581, 0.366, 2.913], [8.881, 6.016, 4.252], [0.573, 7.235, 4.162], [7.672, 8.201, 0.843], [3.183, 6.299, 2.131], [6.698, 2.759, 0.389], [4.773, 5.044, 0.392]], "H": [[1.116, 4.537, 5.875], [7.216, 6.255, 1.701], [4.861, 2.814, 5.136], [3.656, 7.748, 6.544], [1.569, 1.945, 0.643], [3.342, 8.281, 4.75], [1.687, 6.382, 0.581], [8.159, 3.304, 2.664], [1.914, 2.265, 3.079], [5.599, 6.744, 2.522], [2.185, 0.456, 1.919], [8.982, 4.912, 1.657], [7.819, 7.325, 2.943], [4.88, 1.042, 4.782], [5.055, 6.86, 6.903], [6.37, 7.562, 5.056], [5.064, 3.656, 7.945], [7.555, 1.521, 7.523], [8.169, 1.118, 0.205], [0.002, 1.822, 2.499], [8.958, 6.536, 0.483], [1.238, 5.397, 7.889], [8.387, 3.857, 7.648], [8.646, 5.129, 9.035], [8.528, 4.038, 6.071], [6.076, 6.231, 3.82], [2.166, 6.083, 4.824], [1.925, 8.127, 6.853], [4.009, 6.85, 8.934], [0.933, 6.719, 2.205], [6.569, 4.742, 2.117], [2.981, 2.449, 1.556], [6.409, 3.062, 8.444], [4.949, 1.988, 0.961], [0.423, 0.669, 7.007], [3.12, 3.134, 9.013], [6.133, 3.836, 3.456], [2.986, 0.85, 4.363], [0.95, 0.637, 3.562], [0.852, 8.387, 2.535], [7.009, 3.41, 5.226], [6.571, 2.057, 3.485], [3.0, 3.687, 7.349], [1.375, 6.051, 6.288], [5.39, 8.389, 6.241], [1.177, 4.035, 0.696], [1.524, 8.628, 0.884], [6.787, 1.693, 0.314], [2.509, 7.751, 8.4], [4.226, 6.373, 1.887], [2.552, 0.022, 5.843], [4.121, 1.573, 2.781], [5.818, 2.533, 2.301], [7.598, 4.105, 4.085], [8.655, 2.662, 1.285], [7.311, 2.851, 6.782]]}}, "structure_relaxed_by_dft": {"cubic_cell_side_angstrom": 9.045, "positions_angstrom": {"C": [[6.628, 5.678, 7.964], [5.317, 8.254, 1.12], [5.338, 2.686, 6.084], [2.001, 4.34, 1.292], [3.839, 7.681, 4.024], [6.574, 5.384, 5.559], [3.024, 8.853, 2.068], [1.259, 7.481, 2.915], [8.8, 3.112, 8.328], [7.569, 1.398, 5.227], [8.286, 4.701, 0.883], [8.153, 3.26, 0.582], [5.261, 4.405, 3.645], [3.273, 5.757, 7.311], [1.791, 6.105, 7.27], [7.019, 5.28, 1.309], [0.363, 8.29, 4.963], [6.069, 5.375, 0.199], [2.811, 1.16, 8.208], [3.641, 5.832, 8.832], [6.107, 8.52, 5.471], [7.832, 5.992, 5.367], [6.345, 8.492, 0.294], [8.833, 8.906, 7.315], [4.461, 3.934, 1.392], [0.845, 0.073, 0.261], [3.906, 0.595, 8.804], [0.253, 5.0, 3.423], [7.317, 0.112, 5.982], [5.045, 0.818, 7.928], [1.472, 1.36, 8.777], [3.074, 5.532, 4.579], [7.678, 6.594, 7.785], [4.085, 6.758, 6.447], [1.728, 3.129, 3.715], [4.073, 8.959, 1.008], [3.031, 5.183, 3.141], [5.612, 0.35, 4.399], [8.125, 6.813, 6.471], [8.544, 8.162, 6.09], [4.178, 0.509, 2.535], [4.921, 8.577, 3.389], [6.094, 5.054, 6.828], [8.537, 0.939, 2.221], [8.46, 3.801, 3.559], [0.035, 1.712, 5.146], [7.446, 0.477, 7.422], [3.244, 1.775, 7.003], [5.781, 7.778, 2.423], [0.677, 2.282, 7.868], [8.604, 0.391, 0.89], [4.613, 1.661, 6.873], [6.832, 1.112, 3.934], [0.86, 2.408, 6.382], [6.244, 0.194, 8.187], [5.536, 5.559, 4.51], [1.696, 7.526, 7.715], [0.886, 0.568, 4.639], [3.088, 4.307, 5.379], [2.634, 3.161, 4.91], [5.53, 2.831, 1.297], [4.229, 6.416, 4.91], [4.248, 4.374, 2.806], [3.558, 4.402, 6.762], [7.258, 8.061, 2.378], [0.46, 8.117, 8.313], [0.435, 3.712, 5.784], [2.269, 0.803, 5.159], [2.506, 5.753, 0.863], [0.338, 3.042, 4.429], [5.038, 3.994, 6.906], [3.123, 3.378, 1.0], [8.434, 7.261, 8.936], [2.777, 7.565, 2.813], [6.824, 2.572, 5.867], [1.713, 4.444, 2.863], [2.309, 2.101, 5.904], [7.575, 0.367, 2.92], [8.87, 6.029, 4.249], [0.57, 7.247, 4.166], [7.676, 8.214, 0.862], [3.171, 6.304, 2.127], [6.722, 2.785, 0.369], [4.775, 5.051, 0.397]], "H": [[1.102, 4.536, 5.901], [7.209, 6.261, 1.689], [4.861, 2.805, 5.112], [3.642, 7.745, 6.537], [1.569, 1.947, 0.652], [3.36, 8.272, 4.763], [1.666, 6.368, 0.573], [8.158, 3.317, 2.653], [1.893, 2.254, 3.079], [5.61, 6.719, 2.504], [2.203, 0.483, 1.923], [9.028, 4.948, 1.62], [7.814, 7.316, 2.944], [4.876, 1.038, 4.791], [5.047, 6.86, 6.918], [6.37, 7.566, 5.042], [5.05, 3.678, 7.946], [7.582, 1.536, 7.534], [8.196, 1.138, 0.237], [0.02, 1.811, 2.538], [8.939, 6.534, 0.5], [1.22, 5.402, 7.882], [8.393, 3.839, 7.649], [8.621, 5.129, 9.004], [8.499, 4.028, 6.077], [6.096, 6.18, 3.812], [2.177, 6.107, 4.807], [1.91, 8.131, 6.845], [3.992, 6.861, 8.936], [0.917, 6.737, 2.203], [6.605, 4.732, 2.134], [2.988, 2.439, 1.529], [6.431, 3.1, 8.424], [4.972, 1.983, 0.932], [0.446, 0.643, 7.019], [3.113, 3.142, 8.988], [6.124, 3.82, 3.405], [2.991, 0.87, 4.359], [0.961, 0.63, 3.567], [0.831, 8.406, 2.548], [7.02, 3.405, 5.225], [6.549, 2.062, 3.498], [2.977, 3.706, 7.367], [1.369, 6.05, 6.279], [5.371, 8.38, 6.232], [1.182, 4.017, 0.679], [1.521, 8.607, 0.904], [6.811, 1.721, 0.277], [2.513, 7.75, 8.388], [4.211, 6.389, 1.886], [2.57, 0.022, 5.835], [4.197, 1.57, 2.725], [5.848, 2.54, 2.283], [7.57, 4.108, 4.066], [8.661, 2.653, 1.296], [7.298, 2.849, 6.791]]}}, "run_times": ["melt and quenches on learned NEPs in LAMMPS, and an anneal on PET-MAD-S 1.6, 6 runs (140 atoms): 7,006 to 9,733 s each on 4 vCPUs (AMD EPYC).", "r²SCAN+rVV10 relaxation in VASP, 6 runs (140 atoms): 397 to 956 s each on 16 vCPUs (AMD EPYC, Intel Xeon).", "r²SCAN response to a field in VASP (140 atoms): 949 s on 16 vCPUs (AMD EPYC).", "r²SCAN+rVV10 force constants in VASP (140 atoms): 377 s on 16 vCPUs (AMD EPYC).", "r²SCAN+rVV10 elastic constants in VASP, 6 runs (140 atoms): 523 to 1,355 s each on 16 vCPUs (AMD EPYC, Intel Xeon).", "HSE06 levels in VASP, 4 runs (140 atoms): 63 to 524 s each on 16 vCPUs (AMD EPYC, Intel Xeon).", "r²SCAN optical spectrum in VASP, 4 runs (140 atoms): 354 to 544 s each on 16 vCPUs (AMD EPYC).", "r²SCAN response to a field in VASP, with no result, 3 runs: 41 to 69 s each on 16 vCPUs (AMD EPYC, Intel Xeon)."]}